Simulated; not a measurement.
{"formula": "AgZr2(PO4)3", "space_group": "R-3c", "property": "band gap under pressure", "method": {"name": "r²SCAN, from cells of slightly less and more volume with the shape and atoms relaxed, at 0 K", "program": "dft", "known_error": "In our tests of r²SCAN on nine mostly stiff crystals without moments, the gap's dE/d ln V was on average 1.0 eV from the measured one and its dE/dP 7 meV per GPa, though a soft crystal's error per GPa can be many times that."}, "notes": ["The remaining notes are on the crystal's structure and ground state.", "r²SCAN puts Cu's and Ag's filled d levels too high, so such a compound's gap is typically 0.8 to 1.5 eV too narrow, and can close."], "caution": "Some of these results are doubtful; see the notes after them.", "values": {"gap_slope_with_pressure_meV_per_GPa": null, "gap_slope_with_log_volume_eV": null, "least_direct_gap_slope_with_log_volume_eV": null, "hydrostatic_bulk_modulus_GPa": 117}, "structure": {"cell": {"a": 8.877, "c": 22.802}, "sites": [["Ag", "6b", 0, 0, 0], ["Zr", "12c", 0, 0, 0.1449], ["P", "18e", 0.2896, 0, 0.25], ["O", "36f", 0.0156, 0.1992, 0.1951], ["O", "36f", 0.0248, 0.1957, 0.9127]], "relaxed_in": "r²SCAN", "starting_structure": "a calculated one from the Materials Cloud three-dimensional crystals database, as copied in the data set Massive Atomic Diversity"}, "ground_state": {"method": "r²SCAN", "program": "dft", "energy_above_hull_meV_per_atom": 0, "band_gap_eV": 4.42, "magnetic_order": "none"}, "notes_on_the_results": {"notes": ["With 2% less and more volume (steps of 0.02 in ln V), and the shape and atoms relaxed, the pressure changes by +2.44 and −2.26 GPa, which is a bulk modulus of 117 GPa. Each 1% of volume changes a by 0.26% and c by 0.48%.", "The r²SCAN gap changes by −71 meV when squeezed and by −56 meV when stretched. Those make no single slope. The squeezed side alone gives a dE/d ln V of 3.53 eV and the stretched side −2.78, and neither counts as a result.", "The least direct gap changes by −71 meV when squeezed and by −56 meV when stretched. Those make no single slope. The squeezed side alone gives a dE/d ln V of 3.53 eV and the stretched side −2.78, and neither counts as a result."]}, "run_times": {"this_property": ["r²SCAN relaxation in a fixed cell, 5 runs (36 atoms, 108 k-points): from 21 s (3 steps) to 37 s (7 steps) on 16 vCPUs (AMD EPYC), summing to 2.3 min.", "r²SCAN single point with band energies, 3 runs (36 atoms, 25 k-points, bands at 24 k-points): 12 to 14 s each on 16 vCPUs (AMD EPYC), summing to 39 s.", "Together these used 48 vCPU-minutes."]}}